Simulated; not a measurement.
{"formula": "La8As3Te4S", "space_group": "R-3m", "property": "electric field gradients and quadrupole couplings", "method": {"name": "r²SCAN+rVV10", "program": "dft", "known_error": "In our tests on 74 crystals, 83 quadrupole couplings of various elements lay typically 10% from the measured ones, and within 25% four times in five, though small ones can be far off."}, "notes": ["The gradients are for atoms at rest. Vzz is the tensor's principal value of largest size. A coupling is the size of eQVzz/h, for the isotope's tabulated quadrupole moment Q (Stone, IAEA, INDC(NDS)-0833, 2021). A site's number counts its element's sites in the structure's order.", "Spin–orbit coupling is left out, which can move the gradients at and beside Te. In our tests it moved some heavy elements' by next to nothing, and Bi's in Bi₂Se₃ by over half."], "caution": "Some of these results are doubtful; see the notes after them.", "structure": {"cell": {"a": 8.782, "c": 22.268}, "sites": [["La", "6c", 0, 0, 0.241], ["La", "18h", 0.1656, 0.8344, 0.5733], ["As", "9d", 0.5, 0, 0.5], ["Te", "3a", 0, 0, 0], ["Te", "9e", 0.5, 0, 0], ["S", "3b", 0, 0, 0.5]], "relaxed_in": "r²SCAN+rVV10", "starting_structure": "a calculated one from the Alexandria database"}, "values": {"sites": {"La1": {"Vzz_1e21_V_per_m2": 0.39, "asymmetry": 0.0, "isotope": "139La", "quadrupole_coupling_size_MHz": 1.94, "highest_NQR_line_MHz": 0.416}, "La2": {"Vzz_1e21_V_per_m2": 3.99, "asymmetry": 0.14, "isotope": "139La", "quadrupole_coupling_size_MHz": 19.9, "highest_NQR_line_MHz": 4.25}, "As": {"Vzz_1e21_V_per_m2": -0.81, "asymmetry": 0.96, "Vzz_axis": "at right angles to c", "isotope": "75As", "quadrupole_coupling_size_MHz": 6.09, "highest_NQR_line_MHz": 3.48}, "Te1": {"Vzz_1e21_V_per_m2": 1.06, "asymmetry": 0.0}, "Te2": {"Vzz_1e21_V_per_m2": 2.18, "asymmetry": 0.01}, "S": {"Vzz_1e21_V_per_m2": 0.27, "asymmetry": 0.0, "isotope": "33S", "quadrupole_coupling_size_MHz": 0.449, "highest_NQR_line_MHz": 0.224}}}, "ground_state": {"method": "r²SCAN+rVV10", "program": "dft", "energy_above_hull_meV_per_atom": 4, "magnetic_order": "none"}, "notes_on_the_results": {"notes": ["By Löwdin's projections, As's p orbital along the axis of Vzz holds 1.30 electrons, and the two across it 1.31 each on average. These counts move charge from anions to cations, so they compare only between sites with like neighbours, and to about 0.03 electron. In our tests an imbalance of under 0.2 electron followed the gradient poorly.", "At La1, La2, Te1, Te2 and S, a coarser mesh of k-points may change the gradient by up to a quarter, or by 0.04 × 10²¹ V/m² where it is small.", "Where the asymmetry is near 1, Vzz's sign and axis say little."]}, "run_times": {"this_property": ["r²SCAN+rVV10 single point with electric field gradients, 2 runs (16 atoms): 19 s (6×6×6 k-mesh) and 24 s (432 k-points) on 16 vCPUs (AMD EPYC).", "r²SCAN+rVV10 single point (16 atoms, 448 k-points): 38 s on 16 vCPUs (AMD EPYC).", "Together these used 22 vCPU-minutes."]}}